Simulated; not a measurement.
{"molecule": "Sc(NH2)3", "what": "How triamidoscandium ionises, takes up an electron and breaks into ions, in the gas", "formula": "H6N3Sc", "ligands": {"NH2": "amido"}, "about": "Each species is calculated as one molecule in vacuum, in its lowest form found. Molecules are chosen to fill series, and some have never been made.", "series": ["The ions of M(NH2)3, in the gas", "The ions of ScX3, in the gas", "The ions of ScH₃₋ₙ(NH2)ₙ, in the gas", "The ions of ScEt₃₋ₙ(NH2)ₙ, in the gas", "The ions of ScBr₃₋ₙ(NH2)ₙ, in the gas", "The ions of Sc(NH2)ₙ, in the gas", "The ions of Sc(NH2)₃₋ₙ(NMe2)ₙ, in the gas", "The ions of Sc(NH2)₃₋ₙ(OEt)ₙ, in the gas", "Ions by the loss of NH2 from M(NH2)3, in the gas", "Ions by the loss of X from ScX3, in the gas", "Ions by the loss of NH2 from Sc(NH2)ₙ, in the gas"], "method": {"program": "PySCF 2.15.1, with density fitting. Our own code converges most of its orbitals, by direct minimisation, moves the atoms, and does some of its sums in a faster order.", "structures": "Relaxed in ωB97X-D3(BJ) and def2-TZVP (def2-SVP on C and H past 12 atoms), with core potentials beyond Kr, and with diffuse s and p functions for an anion. Differences of its forces gave the harmonic vibrations. Hirshfeld's charges and spins rest on spherical, spin-restricted Hartree–Fock atoms in their ground configurations, with fractional fillings.", "search": "A neutral's shapes, conformers and spins were searched with the learned potential OrbMol-v2, and then with DFT. Each ion was relaxed in its likely spins, first in def2-SVP, from the neutral's structure, from forms that the potential proposed and, with up to 8 atoms, from stretched and bent ones. It's the lowest form that any start reached, even if its bonds changed. Other isomers weren't searched for, and may lie lower.", "energies": "Differences of single points on those structures, with all electrons and scalar relativity (X2C), in x2c-TZVPPall with diffuse s, p and d functions (on H, x2c-TZVPall with a diffuse s). Each electronic state is the lowest found in ωB97X-D3(BJ), and the other methods start from it. Open shells are unrestricted, and so is a singlet where that was found to lower it. The main method is ωB97M-V, whose VV10 term is added after convergence, and B2GP-PLYP is a double hybrid. Each species has the spin that is lowest in ωB97M-V, unless all three other functionals put another lower. PBE0, and r²SCAN more so, tend to spread a hole or an extra electron too widely, which makes such ions too stable. An anion counts only if it holds its electron, in ωB97M-V and at its own structure, since the energy of one that doesn't depends on the basis.", "CCSD(T)": "On BHandHLYP's determinant of the same state, in x2c-QZVPPall with diffuse s to f functions (on H, x2c-TZVPPall with diffuse s and p). The empty orbitals are cut to the natural ones with fillings over about 10⁻⁴, and MP2 adds the rest. The valence is correlated, with the outer core of groups 1 to 12 and the filled d shell of groups 13 and 14. It isn't extrapolated to a complete basis.", "shared_terms": "Every method's value includes the same spin–orbit shift, from two-component X2C with Boettger's screening, in a split-valence basis, with 30% exact and 70% non-collinear Slater exchange, whose spin part is scaled where a transition metal's spin would otherwise change. In tests that scaling itself lowered a state by up to 0.14 eV (2% of an ionisation energy), and which states had it isn't recorded. The shift can also miss much of a degenerate level's lowering, which matters most in small radicals of heavy metals. Adiabatic values and thresholds are for 0 K, with the same unscaled zero-point energies. Vertical ones have none. An affinity is positive where the anion lies below the neutral.", "neutrals_whose_search_was_refined_in_PBE0-D3(BJ)_in_dft": ["Sc(NH2)3", "Sc(NH2)2", "NH2"]}, "checks_against_measurements": ["On 24 measured vertical ionisation energies of transition metals' compounds (d⁰ and d¹⁰ halides and oxides, metallocenes and two carbonyls), ωB97M-V is off by a mean of 0.22 eV (2.3%), which passes the limit of 5% that was set beforehand, as do its trends. It had no case like this one, so this counts as unchecked.", "On 23 measured adiabatic ionisation energies of transition metals' compounds (small oxides, carbonyls, Cp compounds and three monofluorides), ωB97M-V is off by a mean of 0.22 eV (2.9%), which passes the limit of 5% that was set beforehand, as do its trends. It had no case like this one, so this counts as unchecked.", "On 36 measured adiabatic electron affinities of transition metals' compounds (mostly oxides and carbonyls, with only two halides), ωB97M-V is off by a mean of 0.20 eV (9.8%), which passes the limit of 12% that was set beforehand, as do its trends. It had no case like this one, so this counts as unchecked.", "On 14 measured vertical detachment energies (two thirds of them of metal halides' closed-shell anions), ωB97M-V is off by a mean of 0.13 eV (2.7%), but that is too few to judge. It gave no value for 1 more. Its mean signed error is -2.0%, and its largest is 0.22 eV. Its differences between related molecules are 17% off, and 5 of the 5 that are clearly not zero have the right sign. The other methods' mean errors are PBE0-D3(BJ) 11.1% on 14, r²SCAN-D4 15.0% on 14, B2GP-PLYP-D3(BJ) 5.4% on 14, CCSD(T) 1.2% on 14.", "On 16 measured thresholds of dissociative ionisation (of halomethanes, three hydrides and three carbonyls), ωB97M-V is off by a mean of 0.25 eV (2.1%), which passes the limit of 3% that was set beforehand, as do its trends. It had no case like this one, so this counts as unchecked.", "Vertical affinities and the other thresholds have no check of their own."], "check_of_the_search": "120 of these molecules, of up to 25 atoms, were drawn at random and calculated again from other starts, with twice the search. Of 63 main-group ones, 59 kept their ionisation energies and adiabatic affinity within 0.05 eV (about 0.5% of an ionisation energy), and in 1 a value changed by over 0.2 eV or only one search found the ion. Of 57 with a transition metal, 54 kept their ionisation energies and adiabatic affinity within 0.05 eV (about 0.5% of an ionisation energy), and in none a value changed by over 0.2 eV or only one search found the ion.", "check_in_a_second_code": "Psi4 1.11 repeated ωB97M-V's single points for 56 small molecules drawn at random, from its own first guess and with no search for the electronic state. Of 99 adiabatic ionisation energies and affinities, 88 agree within 0.02 eV (about 0.2% of an ionisation energy, or 1% of an affinity), and 9 differ by over 0.1 eV. In 8 of those Psi4's total energies are the higher, as they would be if it stopped in a higher state. The median difference is 0.3 meV. ", "ionisation": {"vertical_ionisation_energy": {"eV": {"ωB97M-V": 9.04, "PBE0-D3(BJ)": 8.45, "r²SCAN-D4": 8.13, "B2GP-PLYP-D3(BJ)": 8.86, "CCSD(T)": 9.1}, "agreement": "They agree on its sign, and span 0.97 eV (11% of ωB97M-V's).", "of_which_eV": {"spin–orbit": 0.0}}, "adiabatic_ionisation_energy": {"eV": {"ωB97M-V": 8.39, "PBE0-D3(BJ)": 8.12, "r²SCAN-D4": 7.95, "B2GP-PLYP-D3(BJ)": 8.38, "CCSD(T)": 8.47}, "agreement": "They agree on its sign, and span 0.52 eV (6% of ωB97M-V's).", "of_which_eV": {"zero-point": 0.02, "spin–orbit": 0.0}}, "the_ion's_relaxation_from_the_neutral's_structure_in_ωB97M-V_eV": -0.67, "the_orbital_that_is_emptied_in_ωB97M-V": {"percent_on": {"N 2p": 98}, "rms_radius_Å": 2.2, "without_that_electron_it_is_a": "doublet"}}, "attachment": {"adiabatic_electron_affinity": {"eV": {"ωB97M-V": -0.04, "PBE0-D3(BJ)": 0.11, "r²SCAN-D4": 0.15, "B2GP-PLYP-D3(BJ)": 0.07, "CCSD(T)": 0.15}, "agreement": "They leave its sign open, as one is within 0.05 eV of zero, and span 0.19 eV.", "of_which_eV": {"zero-point": 0.06, "spin–orbit": 0.0}}, "anion's_vertical_detachment_energy": {"eV": {"ωB97M-V": 0.25, "PBE0-D3(BJ)": 0.42, "r²SCAN-D4": 0.42, "B2GP-PLYP-D3(BJ)": 0.36, "CCSD(T)": 0.43}, "agreement": "They agree on its sign, and span 0.18 eV (72% of ωB97M-V's).", "of_which_eV": {"spin–orbit": 0.0}}, "the_extra_electron's_orbital_in_the_relaxed_anion_in_ωB97M-V": {"percent_on": {"Sc 4s": 37, "Sc 3d": 22, "beyond the free atoms' filled and partly filled shells": 37}, "rms_radius_Å": 3.1, "without_that_electron_it_is_a": "singlet"}, "notes": ["At the neutral's structure, Sc(NH2)3⁻ isn't bound in these calculations, so no vertical affinity is given.", "In ωB97M-V the anion lies above the neutral and a free electron, so it's at best metastable."]}, "breaking": {"a_threshold_is": "The least energy that an electron has to bring, for two parts at rest in their lowest forms. An ion can appear later than that, since no barrier or rate of breaking is calculated, and attachment happens only at the molecule's resonances, which aren't calculated either. A negative threshold means that the step gives out energy. To break a bond into neutrals or an ion pair, an electron usually has to excite the molecule first, which can take several eV more than the energy given. Only the breaks that are listed were calculated, and another, such as one within a ligand or the loss of H2 or HX, may need less.", "breaks": [{"parts": [{"species": "Sc(NH2)2", "name": "diamidoscandium", "spins": {"Sc(NH2)2": "doublet", "Sc(NH2)2⁺": "singlet", "Sc(NH2)2⁻": "singlet"}, "in_ωB97M-V_eV": {"adiabatic ionisation energy": 5.71, "adiabatic electron affinity": 0.63}}, {"species": "NH2", "name": "amino radical", "spins": {"NH2": "doublet", "NH2⁺": "triplet", "NH2⁻": "singlet"}, "in_ωB97M-V_eV": {"adiabatic ionisation energy": 11.11, "adiabatic electron affinity": 0.67}}], "thresholds": [{"bond dissociation energy at 0 K": "Sc(NH2)3 → Sc(NH2)2 + NH2", "eV": {"ωB97M-V": 4.39, "PBE0-D3(BJ)": 4.22, "r²SCAN-D4": 4.22, "B2GP-PLYP-D3(BJ)": 4.37, "CCSD(T)": 4.44}, "agreement": "They agree on its sign, and span 0.22 eV (5% of ωB97M-V's).", "of_which_eV": {"zero-point": -0.16, "spin–orbit": 0.0}}, {"dissociative ionisation": "e⁻ + Sc(NH2)3 → Sc(NH2)2⁺ + NH2 + 2 e⁻", "eV": {"ωB97M-V": 10.1, "PBE0-D3(BJ)": 9.96, "r²SCAN-D4": 9.85, "B2GP-PLYP-D3(BJ)": 10.17, "CCSD(T)": 10.3}, "agreement": "They agree on its sign, and span 0.45 eV (4% of ωB97M-V's).", "of_which_eV": {"zero-point": -0.12, "spin–orbit": 0.0}, "dissociation_energy_of_Sc(NH2)3⁺_into_these_in_ωB97M-V_eV": 1.71}, {"dissociative ionisation": "e⁻ + Sc(NH2)3 → Sc(NH2)2 + NH2⁺ + 2 e⁻", "eV": {"ωB97M-V": 15.5, "PBE0-D3(BJ)": 15.32, "r²SCAN-D4": 15.3, "B2GP-PLYP-D3(BJ)": 15.45, "CCSD(T)": 15.57}, "agreement": "They agree on its sign, and span 0.27 eV (2% of ωB97M-V's).", "of_which_eV": {"zero-point": -0.22, "spin–orbit": 0.0}, "dissociation_energy_of_Sc(NH2)3⁺_into_these_in_ωB97M-V_eV": 7.11}, {"dissociative attachment": "e⁻ + Sc(NH2)3 → Sc(NH2)2⁻ + NH2", "eV": {"ωB97M-V": 3.76, "PBE0-D3(BJ)": 3.68, "r²SCAN-D4": 3.75, "B2GP-PLYP-D3(BJ)": 3.73, "CCSD(T)": 3.62}, "agreement": "They agree on its sign, and span 0.14 eV (4% of ωB97M-V's).", "of_which_eV": {"zero-point": -0.21, "spin–orbit": 0.0}, "dissociation_energy_of_Sc(NH2)3⁻_into_these_in_ωB97M-V_eV": 3.72}, {"dissociative attachment": "e⁻ + Sc(NH2)3 → Sc(NH2)2 + NH2⁻", "eV": {"ωB97M-V": 3.72, "PBE0-D3(BJ)": 3.68, "r²SCAN-D4": 3.69, "B2GP-PLYP-D3(BJ)": 3.72, "CCSD(T)": 3.72}, "agreement": "They agree on its sign, and span 0.04 eV (1% of ωB97M-V's).", "of_which_eV": {"zero-point": -0.17, "spin–orbit": 0.0}, "dissociation_energy_of_Sc(NH2)3⁻_into_these_in_ωB97M-V_eV": 3.68}, {"ion pair": "e⁻ + Sc(NH2)3 → Sc(NH2)2⁺ + NH2⁻ + e⁻", "eV": {"ωB97M-V": 9.43, "PBE0-D3(BJ)": 9.42, "r²SCAN-D4": 9.32, "B2GP-PLYP-D3(BJ)": 9.52, "CCSD(T)": 9.57}, "agreement": "They agree on its sign, and span 0.25 eV (3% of ωB97M-V's).", "of_which_eV": {"zero-point": -0.13, "spin–orbit": 0.0}}]}], "notes": ["In ωB97M-V the lowest dissociative ionisation here is e⁻ + Sc(NH2)3 → Sc(NH2)2⁺ + NH2 + 2 e⁻, at 10.10 eV. It's the lowest in the other methods too.", "In ωB97M-V the lowest dissociative attachment here is e⁻ + Sc(NH2)3 → Sc(NH2)2 + NH2⁻, at 3.72 eV. Another is lower in CCSD(T)."]}, "structures": [{"species": "Sc(NH2)3", "spin": "singlet", "in_ωB97X-D3(BJ)": {"parts": [{"part": "Sc", "count": 1, "Hirshfeld_charge_e": 0.76}, {"part": "NH2", "count": 3, "distances_Å": {"Sc–N": 2.0}, "Hirshfeld_charge_e": -0.25}], "angles_degrees": {"N–Sc–N": [120]}, "zero_point_energy_eV": 1.982, "atoms_Å": "Sc 0.000 0.000 0.000; N 1.463 0.566 -1.241; H 2.459 0.499 -1.070; H 1.347 0.974 -2.161; N 0.449 -0.785 1.784; H 1.377 -0.922 2.166; H -0.209 -1.121 2.477; N -1.912 0.221 -0.542; H -2.252 0.597 -1.419; H -2.726 -0.020 0.011"}}, {"species": "Sc(NH2)3⁺", "spin": "doublet", "⟨S²⟩_in_ωB97M-V": 0.77, "starts_relaxed": {"by the learned potential": 28, "by DFT": 3}, "in_ωB97X-D3(BJ)": {"parts": [{"part": "Sc", "count": 1, "Hirshfeld_charge_e": 0.99, "Hirshfeld_spin": -0.03}, {"part": "NH2", "count": 1, "distances_Å": {"Sc–N": 1.923}, "Hirshfeld_charge_e": -0.12, "Hirshfeld_spin": 0.0}, {"part": "NH2", "count": 2, "distances_Å": {"Sc–N": 2.042}, "Hirshfeld_charge_e": 0.06, "Hirshfeld_spin": 0.51}], "angles_degrees": {"N–Sc–N": [78, 113]}, "zero_point_energy_eV": 2.006, "atoms_Å": "Sc 0.000 0.000 0.000; N 1.365 -0.356 -1.306; H 2.332 -0.594 -1.109; H 1.233 -0.427 -2.310; N 0.039 -1.317 1.560; H -0.535 -1.343 2.400; H 0.509 -2.217 1.483; N -1.705 -1.088 -0.318; H -1.697 -1.928 -0.893; H -2.585 -1.076 0.192"}}, {"species": "Sc(NH2)3⁻", "spin": "doublet", "⟨S²⟩_in_ωB97M-V": 0.75, "starts_relaxed": {"by the learned potential": 28, "by DFT": 2}, "in_ωB97X-D3(BJ)": {"parts": [{"part": "Sc", "count": 1, "Hirshfeld_charge_e": 0.05, "Hirshfeld_spin": 0.9}, {"part": "NH2", "count": 3, "distances_Å": {"Sc–N": 2.043}, "Hirshfeld_charge_e": -0.35, "Hirshfeld_spin": 0.03}], "angles_degrees": {"N–Sc–N": [112, 113]}, "zero_point_energy_eV": 1.917, "atoms_Å": "Sc 0.000 0.000 0.000; N 1.401 0.998 -1.102; H 2.242 1.434 -0.744; H 1.440 1.039 -2.113; N 0.485 -0.096 1.982; H 1.304 -0.545 2.373; H -0.107 0.190 2.752; N -1.891 0.708 -0.307; H -2.146 1.484 -0.905; H -2.748 0.272 0.012"}}], "run_times": ["ωB97X-D3(BJ) relaxations of a neutral species, with its vibrations, and its single points in four functionals and with spin–orbit coupling, and its ions at that structure, its Hartree–Fock orbitals and its dipole in small fields, in PySCF, 3 runs (3 to 10 atoms): 36 to 420 s each on 4 vCPUs (AMD EPYC, Intel Xeon).", "CCSD(T) in a quadruple-zeta basis, in PySCF, 8 runs (7 to 10 atoms): 39 to 1,201 s each on 8 vCPUs (AMD EPYC, Intel Xeon).", "search over the ions' shapes, conformers and spins, with the learned potential OrbMol-v2, 3 runs (3 to 10 atoms): 16 to 58 s each on 4 vCPUs (AMD EPYC).", "ωB97X-D3(BJ) relaxations of a cation, with its vibrations, and its single points in four functionals and with spin–orbit coupling, in PySCF, 3 runs (3 to 10 atoms): 22 to 741 s each on 4 vCPUs (AMD EPYC).", "ωB97X-D3(BJ) relaxations of an anion, with its vibrations, and its single points in four functionals and with spin–orbit coupling, in PySCF, 3 runs (3 to 10 atoms): 26 to 779 s each on 4 vCPUs (AMD EPYC).", "CCSD(T) in a quadruple-zeta basis, in PySCF, 3 runs (3 atoms): 9 to 10 s each on 4 vCPUs (AMD EPYC)."]}